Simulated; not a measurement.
{"series": "A free film of HfO2 with faces that come from the fluorite cube's {111}, 5 layers of cations thick, at its crystal's own lattice, with 1 × (O replaced by 2 F) on each face of the cell", "what_changes": "the phase and its face", "about": "These values are gathered from the members' own records, and the series may have further members that aren't given here. A pair of members is compared in the methods that have both. The methods disagree on it if two put it in opposite orders, each by more than any stated margin, and it's otherwise too close to tell if one is within that margin. Signs are counted likewise. A percentage is null where the mean size is within the margin. Agreement between methods doesn't show that they're right.", "quantities": [{"quantity": "the mean surface energy of its two faces, against free HF and H2O at 0 K, in J/m²", "methods_and_checks": ["Single points, in VASP unless another code is named, on r²SCAN+rVV10 structures that the learned potential PET-MAD searched, at 0 K with static nuclei. One-shot HSE06 is HSE06's energy and levels on r²SCAN+rVV10's orbitals, without self-consistency. It hasn't been checked against measurements. A search with twice the effort, from another seed, found a lower form, by over 0.02 J/m², in 3 of 34 films with an ending or moved ions that keep their phase. The largest gain was 0.09 J/m², or 8% of their mean surface energy. The records give the forms so found, but a film with no such start may have missed as much."], "members": [{"member": "monoclinic (P2₁/c), (-111)", "r²SCAN+rVV10": 0.545, "r²SCAN": 0.347, "PBEsol": 0.35, "LDA": 0.453, "one-shot HSE06": 0.316}, {"member": "monoclinic (P2₁/c), (111)", "r²SCAN+rVV10": 0.896, "r²SCAN": 0.678, "PBEsol": 0.676, "LDA": 0.839, "one-shot HSE06": 0.615}, {"member": "polar orthorhombic (Pca2₁), (111)", "note": "Its faces have over 11 μC/cm² of uncancelled charge."}, {"member": "tetragonal (P4₂/nmc), (101)", "note": "A film that we count as having left this phase is 0.05 J/m² lower in r²SCAN+rVV10. The bare film that its change counts from is only metastable, 0.09 J/m² over one that has left the phase, in r²SCAN+rVV10.", "r²SCAN+rVV10": 0.605, "r²SCAN": 0.372, "PBEsol": 0.385, "LDA": 0.54, "one-shot HSE06": 0.312}], "agreement": {"margin": 0.02, "all methods": {"on_each_member's_sign": {"agree": 3, "disagree": 0}, "on_each_pair's_order": {"agree": 2, "disagree": 0, "too_close_to_tell": 1}}, "r²SCAN against r²SCAN+rVV10": {"on_each_member's_sign": {"agree": 3, "disagree": 0}, "on_each_pair's_order": {"agree": 3, "disagree": 0}, "mean_difference": -0.216, "mean_absolute_difference_as_percent_of_the_mean_size": 31.7, "mean_absolute_difference_in_changes_between_members_as_percent_of_their_mean_size": 10.0}, "PBEsol against r²SCAN+rVV10": {"on_each_member's_sign": {"agree": 3, "disagree": 0}, "on_each_pair's_order": {"agree": 3, "disagree": 0}, "mean_difference": -0.212, "mean_absolute_difference_as_percent_of_the_mean_size": 31.0, "mean_absolute_difference_in_changes_between_members_as_percent_of_their_mean_size": 7.1}, "LDA against r²SCAN+rVV10": {"on_each_member's_sign": {"agree": 3, "disagree": 0}, "on_each_pair's_order": {"agree": 3, "disagree": 0}, "mean_difference": -0.0713, "mean_absolute_difference_as_percent_of_the_mean_size": 10.5, "mean_absolute_difference_in_changes_between_members_as_percent_of_their_mean_size": 10.0}, "one-shot HSE06 against r²SCAN+rVV10": {"on_each_member's_sign": {"agree": 3, "disagree": 0}, "on_each_pair's_order": {"agree": 2, "disagree": 0, "too_close_to_tell": 1}, "mean_difference": -0.268, "mean_absolute_difference_as_percent_of_the_mean_size": 39.2, "mean_absolute_difference_in_changes_between_members_as_percent_of_their_mean_size": 18.2}}}, {"quantity": "the film's energy over the compound's usual crystal, against free HF and H2O at 0 K, in meV per cation", "methods_and_checks": ["Single points, in VASP unless another code is named, on r²SCAN+rVV10 structures that the learned potential PET-MAD searched, at 0 K with static nuclei. One-shot HSE06 is HSE06's energy and levels on r²SCAN+rVV10's orbitals, without self-consistency. It hasn't been checked against measurements. A search with twice the effort, from another seed, found a lower form, by over 0.02 J/m², in 3 of 34 films with an ending or moved ions that keep their phase. The largest gain was 0.09 J/m², or 8% of their mean surface energy. The records give the forms so found, but a film with no such start may have missed as much."], "members": [{"member": "monoclinic (P2₁/c), (-111)", "r²SCAN+rVV10": 148.2, "r²SCAN": 94.3, "PBEsol": 95.2, "LDA": 123.2, "one-shot HSE06": 85.8}, {"member": "monoclinic (P2₁/c), (111)", "r²SCAN+rVV10": 271.8, "r²SCAN": 205.7, "PBEsol": 205.1, "LDA": 254.5, "one-shot HSE06": 186.4}, {"member": "polar orthorhombic (Pca2₁), (111)", "note": "Its faces have over 11 μC/cm² of uncancelled charge.", "r²SCAN+rVV10": 288.7, "r²SCAN": 237.6, "PBEsol": 239.5, "LDA": 273.7, "one-shot HSE06": 225.9}, {"member": "tetragonal (P4₂/nmc), (101)", "note": "A film that we count as having left this phase is 0.05 J/m² lower in r²SCAN+rVV10. The bare film that its change counts from is only metastable, 0.09 J/m² over one that has left the phase, in r²SCAN+rVV10.", "r²SCAN+rVV10": 296.5, "r²SCAN": 251.3, "PBEsol": 242.2, "LDA": 265.4, "one-shot HSE06": 242.5}], "agreement": {"margin": 3.0, "all methods": {"on_each_member's_sign": {"agree": 4, "disagree": 0}, "on_each_pair's_order": {"agree": 5, "disagree": 1}}, "r²SCAN against r²SCAN+rVV10": {"on_each_member's_sign": {"agree": 4, "disagree": 0}, "on_each_pair's_order": {"agree": 6, "disagree": 0}, "mean_difference": -54.1, "mean_absolute_difference_as_percent_of_the_mean_size": 21.5, "mean_absolute_difference_in_changes_between_members_as_percent_of_their_mean_size": 14.2}, "PBEsol against r²SCAN+rVV10": {"on_each_member's_sign": {"agree": 4, "disagree": 0}, "on_each_pair's_order": {"agree": 5, "disagree": 0, "too_close_to_tell": 1}, "mean_difference": -55.8, "mean_absolute_difference_as_percent_of_the_mean_size": 22.2, "mean_absolute_difference_in_changes_between_members_as_percent_of_their_mean_size": 11.7}, "LDA against r²SCAN+rVV10": {"on_each_member's_sign": {"agree": 4, "disagree": 0}, "on_each_pair's_order": {"agree": 5, "disagree": 1}, "mean_difference": -22.1, "mean_absolute_difference_as_percent_of_the_mean_size": 8.8, "mean_absolute_difference_in_changes_between_members_as_percent_of_their_mean_size": 12.1}, "one-shot HSE06 against r²SCAN+rVV10": {"on_each_member's_sign": {"agree": 4, "disagree": 0}, "on_each_pair's_order": {"agree": 6, "disagree": 0}, "mean_difference": -66.1, "mean_absolute_difference_as_percent_of_the_mean_size": 26.3, "mean_absolute_difference_in_changes_between_members_as_percent_of_their_mean_size": 20.5}}}, {"quantity": "the film's gap, in eV", "methods_and_checks": ["Single points, in VASP unless another code is named, on r²SCAN+rVV10 structures that the learned potential PET-MAD searched, at 0 K with static nuclei. One-shot HSE06 is HSE06's energy and levels on r²SCAN+rVV10's orbitals, without self-consistency. The crystals' ionisation energies in HSE06, one-shot or self-consistent, against 9 from photoemission on oxides and GaN: 7% off on average (our mark is 10%), and 3 are too large in size; the changes between them are 71% off (mark 50%), and 24 of 27 go the right way. This missed our marks. A search with twice the effort, from another seed, found a lower form, by over 0.02 J/m², in 3 of 34 films with an ending or moved ions that keep their phase. The largest gain was 0.09 J/m², or 8% of their mean surface energy. The records give the forms so found, but a film with no such start may have missed as much. One-shot gaps are wider than self-consistent ones by 10% in TiO2, 32% in CeO2, and within 5% of them in our other compounds that had both."], "members": [{"member": "monoclinic (P2₁/c), (-111)", "r²SCAN+rVV10": 4.7, "one-shot HSE06": 5.9}, {"member": "monoclinic (P2₁/c), (111)", "r²SCAN+rVV10": 4.59, "one-shot HSE06": 5.8}, {"member": "polar orthorhombic (Pca2₁), (111)", "note": "Its faces have over 11 μC/cm² of uncancelled charge.", "r²SCAN+rVV10": 3.1, "one-shot HSE06": 4.34}, {"member": "tetragonal (P4₂/nmc), (101)", "note": "A film that we count as having left this phase is 0.05 J/m² lower in r²SCAN+rVV10. The bare film that its change counts from is only metastable, 0.09 J/m² over one that has left the phase, in r²SCAN+rVV10.", "r²SCAN+rVV10": 5.04, "one-shot HSE06": 6.26}], "agreement": {"margin": 0.05, "one-shot HSE06 against r²SCAN+rVV10": {"on_each_member's_sign": {"agree": 4, "disagree": 0}, "on_each_pair's_order": {"agree": 6, "disagree": 0}, "mean_difference": 1.22, "mean_absolute_difference_as_percent_of_the_mean_size": 27.9, "mean_absolute_difference_in_changes_between_members_as_percent_of_their_mean_size": 2.2}}}, {"quantity": "the crystal's ionisation energy through the film's faces, as their mean, in eV", "methods_and_checks": ["Single points, in VASP unless another code is named, on r²SCAN+rVV10 structures that the learned potential PET-MAD searched, at 0 K with static nuclei. One-shot HSE06 is HSE06's energy and levels on r²SCAN+rVV10's orbitals, without self-consistency. The crystals' ionisation energies in HSE06, one-shot or self-consistent, against 9 from photoemission on oxides and GaN: 7% off on average (our mark is 10%), and 3 are too large in size; the changes between them are 71% off (mark 50%), and 24 of 27 go the right way. This missed our marks. A search with twice the effort, from another seed, found a lower form, by over 0.02 J/m², in 3 of 34 films with an ending or moved ions that keep their phase. The largest gain was 0.09 J/m², or 8% of their mean surface energy. The records give the forms so found, but a film with no such start may have missed as much. One-shot gaps are wider than self-consistent ones by 10% in TiO2, 32% in CeO2, and within 5% of them in our other compounds that had both."], "members": [{"member": "monoclinic (P2₁/c), (-111)", "r²SCAN+rVV10": 7.4, "one-shot HSE06": 8.13}, {"member": "monoclinic (P2₁/c), (111)", "r²SCAN+rVV10": 8.04, "one-shot HSE06": 8.77}, {"member": "polar orthorhombic (Pca2₁), (111)", "note": "Its faces have over 11 μC/cm² of uncancelled charge."}, {"member": "tetragonal (P4₂/nmc), (101)", "note": "A film that we count as having left this phase is 0.05 J/m² lower in r²SCAN+rVV10. The bare film that its change counts from is only metastable, 0.09 J/m² over one that has left the phase, in r²SCAN+rVV10.", "r²SCAN+rVV10": 8.44, "one-shot HSE06": 9.15}], "agreement": {"margin": 0.05, "one-shot HSE06 against r²SCAN+rVV10": {"on_each_member's_sign": {"agree": 3, "disagree": 0}, "on_each_pair's_order": {"agree": 3, "disagree": 0}, "mean_difference": 0.723, "mean_absolute_difference_as_percent_of_the_mean_size": 9.1, "mean_absolute_difference_in_changes_between_members_as_percent_of_their_mean_size": 1.9}}}, {"quantity": "the energy of the change from the bare film, against free HF and H2O at 0 K, in eV for each (O replaced by 2 F)", "methods_and_checks": ["Single points, in VASP unless another code is named, on r²SCAN+rVV10 structures that the learned potential PET-MAD searched, at 0 K with static nuclei. One-shot HSE06 is HSE06's energy and levels on r²SCAN+rVV10's orbitals, without self-consistency. It hasn't been checked against measurements. A search with twice the effort, from another seed, found a lower form, by over 0.02 J/m², in 3 of 34 films with an ending or moved ions that keep their phase. The largest gain was 0.09 J/m², or 8% of their mean surface energy. The records give the forms so found, but a film with no such start may have missed as much."], "members": [{"member": "monoclinic (P2₁/c), (-111)", "r²SCAN+rVV10": -2.609, "r²SCAN": -2.49, "PBEsol": -2.252, "LDA": -2.565, "one-shot HSE06": -2.214}, {"member": "monoclinic (P2₁/c), (111)", "r²SCAN+rVV10": -2.529, "r²SCAN": -2.454, "PBEsol": -2.199, "LDA": -2.441, "one-shot HSE06": -2.233}, {"member": "polar orthorhombic (Pca2₁), (111)", "note": "Its faces have over 11 μC/cm² of uncancelled charge.", "r²SCAN+rVV10": -2.503, "r²SCAN": -2.451, "PBEsol": -2.192, "LDA": -2.427, "one-shot HSE06": -2.263}, {"member": "tetragonal (P4₂/nmc), (101)", "note": "A film that we count as having left this phase is 0.05 J/m² lower in r²SCAN+rVV10. The bare film that its change counts from is only metastable, 0.09 J/m² over one that has left the phase, in r²SCAN+rVV10.", "r²SCAN+rVV10": -2.657, "r²SCAN": -2.633, "PBEsol": -2.391, "LDA": -2.614, "one-shot HSE06": -2.486}], "agreement": {"margin": 0.03, "all methods": {"on_each_member's_sign": {"agree": 4, "disagree": 0}, "on_each_pair's_order": {"agree": 3, "disagree": 1, "too_close_to_tell": 2}}, "r²SCAN against r²SCAN+rVV10": {"on_each_member's_sign": {"agree": 4, "disagree": 0}, "on_each_pair's_order": {"agree": 5, "disagree": 0, "too_close_to_tell": 1}, "mean_difference": 0.0675, "mean_absolute_difference_as_percent_of_the_mean_size": 2.6, "mean_absolute_difference_in_changes_between_members_as_percent_of_their_mean_size": 56.8}, "PBEsol against r²SCAN+rVV10": {"on_each_member's_sign": {"agree": 4, "disagree": 0}, "on_each_pair's_order": {"agree": 5, "disagree": 0, "too_close_to_tell": 1}, "mean_difference": 0.316, "mean_absolute_difference_as_percent_of_the_mean_size": 12.3, "mean_absolute_difference_in_changes_between_members_as_percent_of_their_mean_size": 53.9}, "LDA against r²SCAN+rVV10": {"on_each_member's_sign": {"agree": 4, "disagree": 0}, "on_each_pair's_order": {"agree": 5, "disagree": 0, "too_close_to_tell": 1}, "mean_difference": 0.0628, "mean_absolute_difference_as_percent_of_the_mean_size": 2.4, "mean_absolute_difference_in_changes_between_members_as_percent_of_their_mean_size": 30.8}, "one-shot HSE06 against r²SCAN+rVV10": {"on_each_member's_sign": {"agree": 4, "disagree": 0}, "on_each_pair's_order": {"agree": 3, "disagree": 1, "too_close_to_tell": 2}, "mean_difference": 0.275, "mean_absolute_difference_as_percent_of_the_mean_size": 10.7, "mean_absolute_difference_in_changes_between_members_as_percent_of_their_mean_size": 134.3}}}, {"quantity": "the mean surface stress, in N/m", "methods_and_checks": ["Single points, in VASP unless another code is named, on r²SCAN+rVV10 structures that the learned potential PET-MAD searched, at 0 K with static nuclei. One-shot HSE06 is HSE06's energy and levels on r²SCAN+rVV10's orbitals, without self-consistency. It hasn't been checked against measurements. A search with twice the effort, from another seed, found a lower form, by over 0.02 J/m², in 3 of 34 films with an ending or moved ions that keep their phase. The largest gain was 0.09 J/m², or 8% of their mean surface energy. The records give the forms so found, but a film with no such start may have missed as much."], "members": [{"member": "monoclinic (P2₁/c), (-111)", "r²SCAN+rVV10": 3.27}, {"member": "monoclinic (P2₁/c), (111)", "r²SCAN+rVV10": 3.42}, {"member": "polar orthorhombic (Pca2₁), (111)", "note": "Its faces have over 11 μC/cm² of uncancelled charge."}, {"member": "tetragonal (P4₂/nmc), (101)", "note": "A film that we count as having left this phase is 0.05 J/m² lower in r²SCAN+rVV10. The bare film that its change counts from is only metastable, 0.09 J/m² over one that has left the phase, in r²SCAN+rVV10.", "r²SCAN+rVV10": 3.28}]}]}